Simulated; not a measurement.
{"formula": "C20H14N6PdS4", "space_group": "P-1", "property": "Bader charges", "method": {"name": "r²SCAN+rVV10, with Bader's analysis of the density", "program": "our DFT code", "known_error": "In our tests on over 100 crystals, our DFT code's and VASP's mean charges of an element differed by 0.01 e in the median, and by about 0.3 e at most, in perchlorates, where our DFT code's match a calculation with all the electrons."}, "notes": ["Sites are numbered by element in the order of the structure's list, and are given only where an element's atoms differ by 0.05 e or more.", "A Bader charge is not an oxidation state: in a salt it's usually smaller, and in an alloy it also counts how the atoms share the space.", "Our own script averages the atoms' charges, and gives any maximum of the density on a bond between two like atoms of a non-metal or metalloid to those atoms."], "caution": "The crystal's structure or ground state is in some doubt; see the notes after the results.", "values": {"mean_charges_e": {"Pd": 0.36, "C": 0.31, "N": -1.3, "H": 0.12, "S": -0.09}, "charges_of_unlike_sites_e": {"C1": 0.03, "C2": 0.03, "C3": 0.47, "C4": 0.93, "C5": -0.04, "C6": 0.03, "C7": -0.05, "C8": 0.47, "C9": 0.27, "C10": 0.9, "N1": -1.27, "N2": -1.34, "N3": -1.28, "H1": 0.19, "H2": 0.11, "H3": 0.1, "H4": 0.11, "H5": 0.11, "H6": 0.08, "H7": 0.13}, "mean_basin_volumes_Å3": {"Pd": 18.7, "C": 9.7, "N": 18.7, "H": 5.8, "S": 25.6}}, "structure": {"cell": {"a": 6.357, "b": 7.414, "c": 11.079, "alpha": 87.32, "beta": 82.73, "gamma": 84.46}, "sites": [["Pd", "1a", 0, 0, 0], ["C", "2i", 0.0358, 0.5403, 0.1632], ["C", "2i", 0.0584, 0.4616, 0.944], ["C", "2i", 0.0752, 0.3835, 0.7338], ["C", "2i", 0.0892, 0.8172, 0.6102], ["C", "2i", 0.1062, 0.8656, 0.7301], ["C", "2i", 0.2685, 0.3841, 0.9408], ["C", "2i", 0.295, 0.8216, 0.7784], ["C", "2i", 0.3742, 0.311, 0.836], ["C", "2i", 0.4, 0.2409, 0.6221], ["C", "2i", 0.4672, 0.7201, 0.7125], ["N", "2i", 0.0782, 0.7747, 0.5119], ["N", "2i", 0.278, 0.3118, 0.7342], ["N", "2i", 0.3908, 0.3697, 0.337], ["H", "2i", 0.0067, 0.3779, 0.6495], ["H", "2i", 0.1962, 0.4822, 0.1707], ["H", "2i", 0.2893, 0.2039, 0.5623], ["H", "2i", 0.3535, 0.3747, 0.0196], ["H", "2i", 0.4939, 0.3465, 0.5782], ["H", "2i", 0.4932, 0.8753, 0.354], ["H", "2i", 0.4633, 0.75, 0.1704], ["S", "2i", 0.1176, 0.0309, 0.186], ["S", "2i", 0.3318, 0.8772, 0.924]], "relaxed_in": "r²SCAN+rVV10", "starting_structure": "a measured one from the Crystallography Open Database"}, "ground_state": {"method": "r²SCAN+rVV10", "program": "our DFT code", "energy_above_hull_meV_per_atom": 277, "magnetic_order": "none"}, "notes_on_the_results": {"notes": ["The remaining notes are on the crystal's structure and ground state.", "Its volume ends 6% smaller than in the measured structure from which it began. The calculation leaves out thermal and zero-point expansion.", "In our tests on crystals of molecules, so narrow a gap in r²SCAN+rVV10 was typically 25 to 40% narrower than HSE06's."]}, "run_times": {"this_property": ["Our DFT code, r²SCAN+rVV10 single point with Bader charges (45 atoms, 80 k-points): 39 s on 16 vCPUs (AMD EPYC)."]}}